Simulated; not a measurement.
{"formula": "InBr", "space_group": "Cmcm", "property": "spin–orbit splittings at the band edges", "method": {"name": "r²SCAN with spin–orbit coupling", "program": "our DFT code", "known_error": "In our tests on 11 semiconductors with no atom heavier than tellurium, r²SCAN's split-off energies were typically 5% under the measured ones (in Carrier and Wei, arXiv:cond-mat/0403409), while its gaps are usually too narrow, and its spin splittings have had only one test against measurement (Sakano et al., arXiv:1205.3005)."}, "notes": ["The bands, and so the gap, were made self-consistent with spin–orbit coupling, with no atom moved.", "The crystal has an inversion, which with time reversal keeps every level twofold, so no band's spins are split.", "Coordinates of k are in the reciprocal axes of the conventional cell."], "caution": "The crystal's structure or ground state is in some doubt; see the notes after the results.", "values": {"r²SCAN_gap_without_the_coupling_eV": 1.04, "r²SCAN_gap_with_the_coupling_eV": 1.01, "valence_top_at": "near k = (0.53, 0.01, 0)", "conduction_bottom_at": "near k = (0, 1, 0.32)", "valence_spin_splitting_meV": 0, "valence_spin_splitting_coefficient_α_eV_Å": 0, "conduction_spin_splitting_meV": 0, "conduction_spin_splitting_coefficient_α_eV_Å": 0}, "measured": ["The measured band gap is 2.13 eV, an indirect exciton gap, at 2 K, by wavelength-modulated absorption, on a single crystal, taken here to be of the form with space group Cmcm (Yoshida et al., Physica Status Solidi (b), 1982).", "A measured gap includes the effects of vibrations and of spin–orbit coupling, which usually narrow it, and an optical one is lower again by the exciton's binding. Where the gap is indirect, a value that isn't said to be direct or indirect may be the lowest direct gap.", "Measured: band gap 2.13 eV (single crystal, 2 K, wavelength-modulated absorption)."], "structure": {"cell": {"a": 4.514, "b": 12.203, "c": 4.518}, "sites": [["In", "4c", 0, 0.1041, 0.25], ["Br", "4c", 0, 0.3482, 0.25]], "relaxed_in": "r²SCAN+rVV10", "starting_structure": "a measured one from the Crystallography Open Database"}, "ground_state": {"method": "r²SCAN+rVV10", "program": "our DFT code", "energy_above_hull_meV_per_atom": 0, "magnetic_order": "none"}, "notes_on_the_results": {"notes": ["Without the coupling, neither edge is a threefold level that lies clear of the other bands, so no split-off energy is given.", "The remaining notes are on the crystal's structure and ground state.", "The crystal's strongest bonds, judged by their lengths, formed separate groups or atoms before its relaxation, and now form a three-dimensional network.", "Only estimates put some other structures of this formula higher, so one may still be lower. They rest partly on a stored DFT result in VASP's r²SCAN, shifted by a fit to the scale of our DFT code's r²SCAN+rVV10, and partly on a structure that a learned potential relaxed, and DFT didn't.", "At its size, the gap in r²SCAN+rVV10 is typically 20 to 40% too narrow, by our tests, and can be under half the real one."]}, "run_times": {"this_property": ["Our DFT code, r²SCAN single point, 2 runs (4 atoms): 6 s (72 k-points) and 8 s (288 k-points) on 4 vCPUs (AMD EPYC).", "Our DFT code, r²SCAN single point with band energies, 3 runs (4 atoms, 72 k-points): from 6 s (bands at 42 k-points) to 10 s (bands at 100 k-points) on 4 vCPUs (AMD EPYC), summing to 23 s.", "Our DFT code, r²SCAN+SOC single point with band energies (4 atoms, 72 k-points, with a search for the band edges over many further k-points): 5 s on 16 vCPUs (AMD EPYC).", "Together these used 3.8 vCPU-minutes."]}}